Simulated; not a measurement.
{"formula": "FeSO4·H2O", "space_group": "C2/c", "property": "relaxed structure and ground state", "method": {"name": "r²SCAN", "program": "dft", "in_general": "The crystal is relaxed with density functional theory in a plane-wave PAW code, using r²SCAN, a meta-GGA functional, with spin. DFT starts from a learned potential's guess (PET-MAD or PET-OMat) where that lies near the starting structure, and from the starting structure too where the guess goes far. A few collinear magnetic orders are tried wherever a moment survives, and the relaxation keeps the starting symmetry unless such an order lowers it. All this is at 0 K, for perfectly ordered crystals, without zero-point energy, spin–orbit coupling, a Hubbard U or long-range dispersion forces."}, "values": {"volume_Å3_per_atom": 10.13, "density_g_per_cm3": 3.09, "formation_energy_eV_per_atom": -1.354, "cohesive_energy_eV_per_atom": 4.3, "band_gap_eV": 1.35, "least_direct_gap_eV": 1.35, "magnetic_order": "antiferromagnetic", "net_spin_moment_μB_per_formula_unit": 0.0, "largest_atomic_spin_moment_μB": 3.42}, "structure": {"cell": {"a": 6.993, "b": 7.635, "c": 7.597, "beta": 115.96}, "sites": [["Fe", "4c", 0.25, 0.25, 0], ["H", "8f", 0.0852, 0.0324, 0.7066], ["S", "4e", 0, 0.4096, 0.25], ["O", "4e", 0, 0.8924, 0.25], ["O", "8f", 0.0167, 0.3006, 0.0982], ["O", "8f", 0.1921, 0.4754, 0.8393]], "relaxed_in": "r²SCAN", "starting_structure": "a measured one from the Crystallography Open Database", "before_relaxation": {"space_group": "C2/c", "cell": {"a": 7.116, "b": 7.518, "c": 7.599, "beta": 116.31}, "sites": [["Fe", "4c", 0.25, 0.25, 0], ["H", "8f", 0.0475, 0.0166, 0.6871], ["S", "4e", 0, 0.3962, 0.25], ["O", "4e", 0, 0.8989, 0.25], ["O", "8f", 0.0289, 0.2839, 0.1058], ["O", "8f", 0.1868, 0.4918, 0.8499]]}}, "measured": ["Measured at 298 K: a = 7.116 Å, b = 7.518 Å, c = 7.599 Å and β = 116.31° (Kaduk, Acta Crystallographica B, 2002; COD 2103101). The relaxed volume is 0.1% larger. In the measured cell, the relaxed fractional coordinates put every atom but H within 0.17 Å of its measured place, and every H within 0.27 Å. A measured place of H is often rough, above all where it was found with X-rays, which hardly see H and put it too near the atom that it is bonded to."], "notes_on_the_results": {"notes": ["Relaxed FeSO₄·H₂O: space group C2/c, 18 atoms in the primitive cell, 10.13 Å³ per atom, 3.09 g/cm³", "Neighbours: Fe has 6 O (2 at 2.05, 2 at 2.11 and 2 at 2.22 Å) [FeO₆ octahedron, angles 86 to 94°]. H has 1 O at 0.98 Å, and faces 1 O at 1.79 Å (O–H···O 156°). S has 4 O (2 at 1.47 and 2 at 1.50 Å). O1 has 2 H at 0.98 Å (109° apart) and 2 Fe at 2.22 Å (Fe–O–Fe 121°). O2 has 1 S at 1.47 Å and 1 Fe at 2.11 Å (S–O–Fe 136°). O3 has 1 S at 1.50 Å and 1 Fe at 2.05 Å (S–O–Fe 132°). The shortest Fe–Fe distance is 3.88 Å.", "DFT ends in this structure both from the starting structure and from a learned potential's guess.", "Formation energy: −1.354 eV per atom, from ferromagnetic bcc Fe (space group Im-3m), H₂ molecules, orthorhombic S₈ (space group Fddd) and O₂ molecules.", "Magnetism: antiferromagnetic, with no net moment. Spins are opposed in all of the Fe–Fe pairs at 3.88 Å and in all at 5.18 Å. The spins form alternating (100) layers, 3.1 Å apart. The moments within atomic spheres, whose radii are about 0.4 of each atom's shortest bond and so grow with it, are Fe ±3.42 μB.", "This is the lowest state found from ten collinear starts. On the structure relaxed from parallel spins, rougher runs with fewer k-points give the states these energies in meV per Fe, by the share of Fe–Fe pairs that are opposed: this order (all at 3.88 Å and all at 5.18 Å), −14.2; all at 3.88 Å and half at 5.18 Å, −10.5; half at 3.88 Å and all at 5.18 Å, −8.7; all at 3.88 Å and none at 5.18 Å, −8.3; parallel, 0. With the full k-points, and relaxed only where that promised a gain, this state lies 14.1 meV per Fe below parallel spins. Relaxing this order promised next to no gain, so its structure is the one to which the parallel start relaxed. The list leaves out further states, from −7.1 up.", "Band gap (r²SCAN): 1.35 eV, direct. That is in the zone of the magnetic cell, which is twice as large as the crystal's primitive cell and folds its bands."]}, "run_times": {"this_calculation": ["r²SCAN single point, 9 runs: from 8 s (18 atoms, 36 k-points, light settings) to 23 s (36 atoms, 18 k-points, spin-polarised, light settings) on 4 vCPUs (Intel Xeon), summing to 2.0 min.", "r²SCAN single point, 9 runs (spin-polarised): from 6 s (36 atoms, 24 k-points, light settings) to 21 s (36 atoms, 120 k-points) on 16 vCPUs, summing to 1.9 min.", "r²SCAN relaxation, 2 runs (18 atoms, spin-polarised, 8 steps): 10 s (32 k-points) and 13 s (48 k-points) on 16 vCPUs (Intel Xeon).", "r²SCAN single point with band energies, 2 runs (36 atoms, 120 k-points, spin-polarised): 20 s (bands at 18 k-points) and 33 s (bands at 75 k-points) on 16 vCPUs (AMD EPYC).", "Together these used 58 vCPU-minutes."]}}